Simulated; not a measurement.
{"formula": "HfS2", "space_group": "P-3m1", "property": "vacancy", "of": {"defect": "S vacancy", "charge": 0}, "method": {"name": "r²SCAN+rVV10 supercell, relaxed in a fixed cell", "program": "dft", "known_error": "In 25 pure metals the vacancy's energy was 0.3 eV from the measured one on average and up to 1.1 eV off, and five vacancies other than O's in compounds with a gap were 0.2 to 1.1 eV too low; no alloy or metallic compound was checked, and of magnetic compounds only two oxides, whose O vacancies were 0.3 and 0.9 eV too high."}, "notes": ["It is in a supercell of 72 atoms that repeats every 11.8 Å.", "In the compound the chemical potential of S is at most its element's, and wherever it is lower, the vacancy costs less by as much.", "This functional tends to spread electrons that may really be localised, with a distortion and a deep level, and no starting structure was made to localise one.", "Only the neutral defect was calculated, though in a crystal with a gap a charged one may cost less.", "The values leave out spin–orbit coupling.", "The remaining notes are on the crystal's structure and ground state.", "A crystal with this formula and space group has been made, but this one began from another, predicted structure, and needn't have the same arrangement of atoms.", "The gap in r²SCAN+rVV10 is typically 20 to 30% too narrow, by our tests."], "caution": "Some of these results are doubtful; see the notes after them.", "values": {"formation_energy_with_its_atom_put_in_its_element_eV": 4.19, "the_same_with_no_atom_moved_eV": 4.62, "element_as": "orthorhombic S₈ (space group Fddd)", "change_of_net_moment_muB": 0.0}, "structure": {"cell": {"a": 3.63, "c": 5.88}, "sites": [["Hf", "1a", 0, 0, 0], ["S", "2d", "1/3", "2/3", 0.2446]], "relaxed_in": "r²SCAN+rVV10", "starting_structure": "a guess, made by putting other elements into another crystal's structure, and relaxing or resizing it with learned potentials"}, "ground_state": {"method": "r²SCAN+rVV10", "program": "dft", "energy_above_hull_meV_per_atom": 0, "magnetic_order": "none"}, "notes_on_the_results": {"notes": ["Relaxing moves the nearest atoms: 3 Hf by 0.36 Å outwards on average.", "The crystal's gap in r²SCAN+rVV10 is 1.33 eV, and the vacancy leaves 2.0 electrons in the conduction band or near it. Electrons or holes crowd the band of so small a cell, and an estimate of that, 0.04 eV, has been taken off the energy. Even so, the vacancy's energy can lie 0.5 eV from a lone one's.", "A learned potential (PET-OMat) gave DFT its first guess, and found no other low minimum by pushing the atoms around this vacancy. Also relaxed: the same site from the undistorted crystal, 0.34 eV higher (its largest move is Hf's 0.08 Å and its highest filled level lies about 1.2 eV above the valence band).", "The remaining notes are on the crystal's structure and ground state.", "The crystal's relaxation began in space group P-3m1 with 9 atoms in the primitive cell, and ended within 0.03 Å of a smaller cell in that group.", "Only estimates put some other structures of this formula higher, so one may still be lower. They rest on stored DFT results in the DFT code's r²SCAN, shifted by a fit to the scale of the DFT code's r²SCAN+rVV10. Only the shift depends on structures that a learned potential relaxed."]}, "run_times": {"this_property": ["The learned potential PET-OMat, relaxations of a supercell with a vacancy (71 atoms, 1 defect position): 33 s on 16 vCPUs (AMD EPYC).", "r²SCAN+rVV10 relaxation in a fixed cell, 3 runs (2×2×2 k-mesh, 5 steps): from 40 s (71 atoms) to 50 s (72 atoms) on 16 vCPUs (AMD EPYC), summing to 2.2 min.", "r²SCAN+rVV10 single point, 6 runs (71 atoms): from 30 s (2×2×2 k-mesh) to 76 s (2×2×2 k-mesh, spin-polarised) on 16 vCPUs (AMD EPYC), summing to 5.0 min.", "r²SCAN+rVV10 single point, 2 runs (3 atoms): 5 s (192 k-points) and 6 s (288 k-points) on 4 vCPUs (AMD EPYC).", "Together these used 2.1 vCPU-hours.", "Its runs, timed or not, include those on the perfect crystal, but not any shared ones behind its element's energy."]}}